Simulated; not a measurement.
{"formula": "VP", "space_group": "P6_3/mmc", "property": "orbital make-up of the electronic states", "method": {"name": "r²SCAN, with Löwdin's projections of the states", "program": "our DFT code", "known_error": "In our tests on 61 crystals, our DFT code and VASP agreed within 0.05 eV on a centre and 1 point on a share nine times in ten, but another choice of orbitals often changes a share by 10 to 60% of itself, and typically moves a centre by 0.1 eV, or by 0.3 for an early metal's d and 0.7 for a metal's p."}, "notes": ["Our DFT code projects the states on free atoms' orbitals, made orthogonal by Löwdin's method, and our own script averages over energy, so counts and shares are approximate.", "A shell's centre is the mean energy of the middle 80% of its filled states, over all its element's atoms, and its marks are the means around their 10% and 90% points. Its count includes its share of the bonds, so a formally empty shell has one too.", "Energies are from the Fermi level, and states are counted down to −17 eV. A shell may have gaps between its marks, so its centre is a mean and needn't be a level. Weight in a distant band can pull a mark far out, and the centre too.", "Densities of states are of both spins, and are converged to about 5%, except beside narrow peaks and in dips. Those at the Fermi level are averaged over about 0.1 eV, so beside a steep edge they take in its tail.", "The rest of the states lies in shells that aren't named, such as most elements' outer s, or in no orbital, as between the atoms. Most metals' empty p shells aren't projected on, so their neighbours' counts and shares take in part of that weight.", "The remaining notes are on the crystal's structure and ground state.", "A non-collinear magnetic order, of which none was calculated, may be lower.", "r²SCAN can give a metal moments that are too large, or that the real one lacks, and can choose the wrong order."], "caution": "The crystal's structure or ground state is in some doubt; see the notes after the results.", "values": {"filled_shells": {"V 3d": {"electrons_per_atom": 4.0, "centre_eV": -2.21, "lower_mark_eV": -5.9, "upper_mark_eV": -0.5}, "P 3p": {"electrons_per_atom": 3.7, "centre_eV": -3.99, "lower_mark_eV": -6.0, "upper_mark_eV": -2.0}}, "states_at_the_fermi_level_per_eV_per_atom": 0.38, "mean_states_per_eV_per_atom_in_ranges_from_the_fermi_level": {"−1.5 to 0 eV": 0.69, "−0.3 to 0 eV": 0.32, "0 to 0.3 eV": 0.38, "0 to 1.5 eV": 0.61}, "shares_at_the_fermi_level_percent": {"V 3d": 84, "P 3p": 11, "the rest": 4}, "states_at_the_fermi_level_per_eV_per_atom_of_its_element": {"V 3d": 0.64, "P 3p": 0.085}}, "structure": {"cell": {"a": 3.267, "c": 6.053}, "sites": [["V", "2a", 0, 0, 0], ["P", "2c", "1/3", "2/3", 0.25]], "relaxed_in": "r²SCAN", "starting_structure": "a measured one from the Crystallography Open Database"}, "ground_state": {"method": "r²SCAN", "program": "our DFT code", "energy_above_hull_meV_per_atom": 0, "magnetic_order": "antiferromagnetic"}, "notes_on_the_results": {"notes": ["Within 1.5 eV of the Fermi level the density of states, per eV and atom and averaged over about 0.1 eV, is highest (1.10) at −1.00 eV. It stays above half of that from −1.23 to −0.28 eV. Within 1.5 eV of the Fermi level it is lowest (0.22) at the lower end of that range.", "The remaining notes are on the crystal's structure and ground state.", "Only estimates put some other structures of this formula higher, so one may still be lower. They rest partly on a stored DFT result in our DFT code's r²SCAN+rVV10, shifted by a fit to the scale of our DFT code's r²SCAN, and partly on a structure that a learned potential relaxed, and DFT didn't.", "In its magnetic order, a distortion strains the crystal by up to 0.3%, which is averaged out in the structure that is given."]}, "run_times": {"this_property": ["Our DFT code, r²SCAN single point with density of states (8 atoms, 396 k-points, 2,640-point k-mesh for the density of states, spin-polarised): 37 s on 16 vCPUs (Intel Xeon)."]}}